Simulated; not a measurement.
{"formula": "Zr2S", "space_group": "Pnma", "property": "electric field gradients and quadrupole couplings", "method": {"name": "r²SCAN", "program": "dft", "known_error": "In our tests on 74 crystals, 83 quadrupole couplings of various elements lay typically 10% from the measured ones, and within 25% four times in five, though small ones can be far off."}, "notes": ["The gradients are for atoms at rest. Vzz is the tensor's principal value of largest size. A coupling is the size of eQVzz/h, for the isotope's tabulated quadrupole moment Q (Stone, IAEA, INDC(NDS)-0833, 2021). A site's number counts its element's sites in the structure's order."], "caution": "Some of these results are doubtful; see the notes after them.", "structure": {"cell": {"a": 18.805, "b": 3.575, "c": 9.962}, "sites": [["Zr", "4c", 0.0139, 0.25, 0.1203], ["Zr", "4c", 0.1117, 0.25, 0.8413], ["Zr", "4c", 0.1569, 0.25, 0.5361], ["Zr", "4c", 0.265, 0.25, 0.2606], ["Zr", "4c", 0.3469, 0.25, 0.5925], ["Zr", "4c", 0.4689, 0.25, 0.882], ["S", "4c", 0.1266, 0.25, 0.2833], ["S", "4c", 0.2406, 0.25, 0.9754], ["S", "4c", 0.4255, 0.25, 0.1576]], "relaxed_in": "r²SCAN", "starting_structure": "a guess, made by putting other elements into another crystal's structure, and relaxing or resizing it with learned potentials"}, "values": {"sites": {"Zr1": {"Vzz_1e21_V_per_m2": -7.51, "asymmetry": 0.36, "isotope": "91Zr", "quadrupole_coupling_size_MHz": 31.9, "highest_NQR_line_MHz": 9.35}, "Zr2": {"Vzz_1e21_V_per_m2": -6.73, "asymmetry": 0.83, "isotope": "91Zr", "quadrupole_coupling_size_MHz": 28.6, "highest_NQR_line_MHz": 7.79}, "Zr3": {"Vzz_1e21_V_per_m2": -8.51, "asymmetry": 0.36, "isotope": "91Zr", "quadrupole_coupling_size_MHz": 36.2, "highest_NQR_line_MHz": 10.6}, "Zr4": {"Vzz_1e21_V_per_m2": -6.9, "asymmetry": 0.93, "isotope": "91Zr", "quadrupole_coupling_size_MHz": 29.4, "highest_NQR_line_MHz": 7.86}, "Zr5": {"Vzz_1e21_V_per_m2": -8.85, "asymmetry": 0.22, "isotope": "91Zr", "quadrupole_coupling_size_MHz": 37.7, "highest_NQR_line_MHz": 11.2}, "Zr6": {"Vzz_1e21_V_per_m2": -4.02, "asymmetry": 0.28, "isotope": "91Zr", "quadrupole_coupling_size_MHz": 17.1, "highest_NQR_line_MHz": 5.05}, "S1": {"Vzz_1e21_V_per_m2": 1.52, "asymmetry": 0.18, "Vzz_axis": "at 57° to its shortest bond (to Zr)", "isotope": "33S", "quadrupole_coupling_size_MHz": 2.55, "highest_NQR_line_MHz": 1.28}, "S2": {"Vzz_1e21_V_per_m2": 2.32, "asymmetry": 0.53, "Vzz_axis": "at 56° to its shortest bond (to Zr)", "isotope": "33S", "quadrupole_coupling_size_MHz": 3.89, "highest_NQR_line_MHz": 2.03}, "S3": {"Vzz_1e21_V_per_m2": 2.64, "asymmetry": 0.76, "Vzz_axis": "at 60° to its shortest bond (to Zr)", "isotope": "33S", "quadrupole_coupling_size_MHz": 4.43, "highest_NQR_line_MHz": 2.42}}}, "ground_state": {"method": "r²SCAN", "program": "dft", "energy_above_hull_meV_per_atom": 34, "magnetic_order": "none"}, "notes_on_the_results": {"notes": ["By Löwdin's projections, S1's p orbital along the axis of Vzz holds 1.50 electrons, and the two across it 1.53 each on average; S2's p orbital along the axis of Vzz holds 1.50 electrons, and the two across it 1.53 each on average; S3's p orbital along the axis of Vzz holds 1.47 electrons, and the two across it 1.50 each on average. These counts move charge from anions to cations, so they compare only between sites with like neighbours, and to about 0.03 electron. In our tests an imbalance of under 0.2 electron followed the gradient poorly.", "At Zr1, Zr2, Zr3, Zr4, Zr5 and Zr6, a coarser mesh of k-points may change the gradient by up to a quarter, or by 0.04 × 10²¹ V/m² where it is small.", "Where the asymmetry is near 1, Vzz's sign and axis say little.", "The remaining notes are on the crystal's structure and ground state.", "The crystal lies 34 meV per atom above another structure of this formula, one from the Materials Project in space group Pnnm."]}, "run_times": {"this_property": ["r²SCAN single point with electric field gradients, 2 runs (36 atoms): 33 s (96 k-points) and 85 s (160 k-points) on 16 vCPUs (Intel Xeon).", "r²SCAN single point (36 atoms, 132 k-points): 73 s on 16 vCPUs (Intel Xeon).", "Together these used 51 vCPU-minutes."]}}